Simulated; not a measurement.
{"formula": "Cu", "space_group": "Fm-3m", "property": "phonon-limited electrical resistivity", "method": {"name": "Harmonic phonons and their coupling to the electrons by linear response in r²SCAN, without spin–orbit coupling, and then the Boltzmann equation, whose result our own script scales to the converged plasma energy", "program": "dft", "known_error": "In our tests it gave 0.8 to 1.4 times the measured resistivities of 15 elements, and over twice that of Cd."}, "notes": ["The mesh of phonons stands for a supercell 15 Å wide. The electrons' smearing of 0.4 eV, with which the phonons were calculated, can hide a weak charge-density wave.", "The wire is a square one, whose walls scatter every electron diffusely.", "In our tests on 20 superconductors, λ in r²SCAN was typically 1.5 times the value inferred from experiment."], "caution": "Some of these results are doubtful; see the notes after them.", "values": {"resistivity_300K_microohm_cm": 1.7, "resistivity_rise_300K_percent_per_K": 0.37, "resistivity_77K_microohm_cm": 0.24, "resistivity_of_8nm_wire_along_best_of_three_axes_300K_microohm_cm": 11, "current_weighted_mean_free_path_300K_nm": 40, "drude_lifetime_300K_fs": 34, "electronic_thermal_conductivity_by_wiedemann_franz_300K_W_per_m_K": 430, "plasma_energy_eV": 9.3, "root_mean_square_fermi_speed_1e6_m_per_s": 1.15, "states_of_both_spins_at_fermi_level_per_eV_per_atom": 0.29, "electron_phonon_coupling_lambda": 0.13, "transport_electron_phonon_coupling": 0.13, "phonon_energy_below_which_half_of_the_transport_coupling_lies_meV": 19}, "measured": ["The measured resistivity is 1.71 μΩ cm, at 300 K (quoted by De Clercq et al., arXiv:1711.00796, 2017).", "A measured resistivity includes scattering by defects, and in a magnet by spins.", "Measured: electron–phonon coupling constant 0.13 (average over Fermi surface).", "Measured: electron–phonon coupling constant 0.13 (tunnelling).", "Measured: electron–phonon coupling constant 0.08 (femtosecond pump-probe reflectivity).", "Measured: plasma energy 8.4 eV (300 K, infrared Drude fit).", "Measured: plasma energy 8.88 eV (Drude fit to measured dielectric function).", "Measured: resistivity 1.68 μΩ cm (bulk).", "Measured: resistivity 1.67 μΩ cm (pure copper).", "Measured: resistivity 1.7 μΩ cm (fcc, 298 K)."], "structure": {"cell": {"a": 3.577}, "sites": [["Cu", "4a", 0, 0, 0]], "relaxed_in": "r²SCAN", "starting_structure": "a measured one from the Crystallography Open Database"}, "ground_state": {"method": "r²SCAN", "program": "dft", "energy_above_hull_meV_per_atom": 0, "magnetic_order": "none"}, "notes_on_the_results": {"notes": ["In μΩ cm, the resistivity is 1207 times the transport coupling, λ_tr, over the square of the plasma energy in eV, times 0.95 for how fully 300 K excites the phonons, and times 0.96 for the rest: the current favours the states that scatter least, and the bands change within kT of the Fermi level. The rise with temperature and the value at 77 K are by Ziman's formula, which at 77 K lay 10 to 80% above the full Boltzmann equation in our tests.", "The mean free path isn't scaled to the converged plasma energy, and its convergence with the mesh for the Fermi surface wasn't checked. With an eighth of the points on the mesh for the Fermi surface, the resistivity comes out 1% higher, and the wire's differs by 1%. The full mesh's density of states is within 3% of the converged one. The phonons' own mesh wasn't refined.", "The remaining notes are on the crystal's structure and ground state.", "Learned potentials relaxed some other structures of this formula and put them higher, and DFT didn't calculate them, so one may still be lower."]}, "run_times": {"this_property": ["r²SCAN single point (1 atom, 9×9×9 k-mesh): 1 s on 4 vCPUs (Intel Xeon 6975P-C).", "r²SCAN relaxation, 2 runs (1 atom): 2 s (20×20×20 k-mesh, 3 steps) and 6 s (26×26×26 k-mesh, 2 steps) on 4 vCPUs (Intel Xeon).", "r²SCAN DFPT electron–phonon coupling with its ground state, Boltzmann resistivity and Eliashberg equations (1 atom, 18×18×18 k-mesh, 6×6×6 q-mesh, 46×46×46 fine k- and q-mesh): 10 min on 16 vCPUs (Intel Xeon).", "Together these used 2.7 vCPU-hours."]}}